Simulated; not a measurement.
{"film": "amorphous InGaZnO₄ (cooled at 3 K/ps)", "defect": "an oxygen vacancy", "method": "Plane-wave PAW DFT in VASP 6.6.1, with the potentials In_d, Ga_d_GW, Zn, O and H, at 450 eV, in a periodic amorphous cell of about 72 metal atoms, made self-consistent at the one k-point (¼, ¼, ¼). Each run begins with a rough one in PBEsol, which in a charged cell gives a BRMIX warning, as it starts from neutral atoms. Every run is a single point at a structure that r²SCAN relaxed in our DFT code, in a cell that a learned potential had quenched. A defect's structure is a minimum from a search about one site. It needn't be the lowest there, nor its charge the stable one. The cell has one defect for about 100 O, and a uniform background cancels any charge. Its O are matched to the perfect film's by the least movement, which also names any vacant site, and a distance from the defect is from the nearest of that site and its H. r²SCAN and LAK are meta-GGAs, and HSE06 is a screened hybrid. A quadrupole coupling, as NMR sees it, is C_Q = eQV_zz/h, where V_zz is the largest principal value in size of the electric field gradient at the nucleus, with the atoms at rest and no spin. η is that tensor's asymmetry, from 0 to 1, and near 1 the sign of C_Q means little. Q is 2.85783 for ²H, −25.58 for ¹⁷O, 772 for ¹¹⁵In, 107 for ⁷¹Ga and 122 for ⁶⁷Zn, in mb (Pyykkö, Mol. Phys. 116, 1328, 2018), the last good to 8%. The cores are frozen, so their polarisation is left out. The atoms described are any H, any hydroxyl's O, the nearest metal to any H on metal and, where electrons are trapped, the nearby metal or pair of metals whose spheres gain most s electrons in r²SCAN. Beside an H, those must also match the metals that hold the electrons in our DFT code. If that leaves no O or no metal, the most changed one is added, which is that within 4 Å whose 1s level the defect moves most, up or down. In, Ga and Zn count as bonded to O within 2.65, 2.35 and 2.5 Å, and to H within 2.45, 2.2 and 2.25, and H to O within 1.3.", "film's_making": "The film is modelled by 8 cubic, periodic and stoichiometric cells of 168 atoms, with no surface and no hydrogen of their own. A learned potential cooled each from a melt, at 3 K/ps from 1,900 to 700 K, at no pressure. r²SCAN relaxed the cells to zero pressure, though a cube keeps a shear stress of about 1 GPa, and aged them: it put a vacancy (neutral, and +2) or a proton at each O, or a hydride beside each metal atom, relaxed, undid that and relaxed again, and kept any form that was over 0.04 eV lower with no O–O or metal–metal bond. A wider search can still find lower ones. A sputtered or ALD film isn't made so, and its structure may differ.", "known_errors": "Against PySCF's r²SCAN with all electrons in 11 small molecules, the gradients at In, Ga and Zn were on average 10 to 12% too small with the usual potentials, and 2 to 4% with semicore ones, which free the next s and p shells. With either they were about 4% too small at O, and 3% too large at H. In four cells of amorphous InGaZnO₄, semicore potentials raised In's by 10%, Ga's by 9% and Zn's by 4%. No value here is corrected for that. In five defects' cells with the usual potentials, a cutoff of 600 eV or four k-points moved an element's in r²SCAN by under 1% on average. No larger cell was tried, and no second code has repeated a film.", "lab_check": "Against seven measured couplings of Zn, Ga and O in crystalline oxides and hydroxides, r²SCAN's median miss was 20%, which misses our bar of 15%, LAK's 20% and HSE06's 18%. r²SCAN's were 20 to 26% too small at three Ga, 43% at the one Zn, and up to 17% too large at three O. With semicore potentials, which we tried afterwards, its median miss was 18%. We found none at In or H, or in a film.", "series": "Quadrupole couplings: oxygen vacancies in amorphous InGaZnO₄ (cooled at 3 K/ps)", "cell": {"name": "cell 4, site 151", "atoms_with_no_defect": "In24 Ga24 Zn24 O96", "side_Å": 12.76, "film's_density_g/cm³": 5.88}, "charge": "0", "metals_about_the_vacant_site_in_the_perfect_film": "Ga2Zn", "atoms_within_4_Å_of_the_defect_or_described_below,_by_their_numbers_in_this_cell,_xyz_in_Å": "the vacant site: 0.00 0.00 0.00; Zn 60: 0.39 -0.59 1.19; Ga 45: 1.03 -0.16 -1.22; O 111: 0.77 1.41 1.50; Ga 41: -0.80 2.26 1.03; O 90: 0.58 1.30 -2.48; O 139: -2.22 -0.08 -1.92; O 76: -0.99 -0.19 2.76; O 118: 2.32 -0.92 1.71; O 117: -2.72 -1.45 0.67; O 103: 1.41 -1.57 -2.38; O 80: -2.52 1.74 0.87; Ga 27: -2.46 -1.73 -1.16; O 154: 3.04 0.40 -1.06; Zn 64: -2.83 0.09 2.00; O 163: -0.12 3.57 0.00; Ga 26: 0.12 1.27 3.37; Zn 57: -1.02 0.38 -3.45; O 159: -1.22 -3.20 -1.19; Ga 28: 0.25 3.15 -1.79; Zn 63: 3.50 0.40 0.90; O 129: -0.13 -2.82 2.48; Zn 48: 1.86 3.20 0.73; In 8: -3.15 1.71 -1.24; O 141: -1.57 2.82 -2.19; Zn 58: 2.58 -2.76 1.14", "nuclei": [{"nucleus": "¹⁷O of atom 129", "is": "the most changed O within 4 Å", "neighbours_(and_how_many_O_each_metal_has)": "In at 2.16 Å (6 O), In at 2.18 Å (6 O), In at 2.19 Å (6 O)", "from_the_defect_Å": 3.76, "in_the_perfect_film": "Zn at 1.97 Å (4 O), In at 2.23 Å (6 O), In at 2.26 Å (6 O), In at 2.27 Å (6 O)", "moved_from_there_Å": 0.08, "in_the_perfect_film_in_r²SCAN": {"C_Q_MHz": -2.29, "η": 0.97}, "C_Q_MHz": {"r²SCAN": 3.5, "LAK": 3.32, "HSE06": 3.71}, "η": {"r²SCAN": 0.92, "LAK": 0.94, "HSE06": 0.89}}, {"nucleus": "⁷¹Ga of atom 45", "is": "a metal with a share of the trapped electrons", "neighbours": "O at 1.86, 1.98 and 2.09 Å; nearest metal Zn at 2.53 Å", "from_the_defect_Å": 1.61, "in_the_perfect_film": "O at 1.80, 1.84, 1.87 and 1.93 Å; nearest metal Zn at 3.01 Å", "moved_from_there_Å": 0.31, "s_electrons_gained_in_r²SCAN": 0.14, "in_the_perfect_film_in_r²SCAN": {"C_Q_MHz": -15.0, "η": 0.85}, "C_Q_MHz": {"r²SCAN": -29.3, "LAK": -30.9, "HSE06": -30.7}, "η": {"r²SCAN": 0.84, "LAK": 0.81, "HSE06": 0.81}}], "other_atoms_within_4_Å": {"columns": "the atom (and its neighbours), its distance from the defect in Å, C_Q in MHz in the perfect film in r²SCAN, the same here in r²SCAN, LAK and HSE06, and η here in r²SCAN", "rows": ["Zn 60 (3 O, was 4 O) 1.38 24.7 -8.3 -9.2 -9.5 0.97", "O 111 (Ga2Zn2, was Ga2Zn) 2.20 5.19 2.03 2.05 2.13 0.97", "Ga 41 (4 O) 2.61 16.6 24.8 25.0 25.8 0.75", "O 90 (Ga2Zn2) 2.86 2.93 3.87 3.74 3.90 0.56", "O 139 (InGaZn) 2.94 -4.36 -4.54 -4.33 4.75 0.99", "O 76 (InGaZn2) 2.94 -2.62 -2.37 -2.25 -2.53 0.85", "O 118 (GaZn3) 3.03 -2.18 2.14 2.06 2.20 0.82", "O 117 (Ga2Zn) 3.16 5.08 4.91 4.59 5.10 0.51", "O 103 (InGaZn2, was InGaZn) 3.18 -4.20 -2.70 -2.53 -2.87 0.96", "O 80 (In2GaZn) 3.18 2.57 -3.04 -2.97 3.12 0.96", "Ga 27 (4 O) 3.22 -15.9 13.3 13.4 13.9 0.93", "O 154 (Ga2Zn2) 3.24 3.12 -2.60 -2.53 -2.70 0.68", "Zn 64 (4 O) 3.46 -22.9 12.7 13.1 13.0 0.71", "O 163 (InGa2Zn) 3.58 3.52 3.72 3.52 3.86 0.22", "Ga 26 (5 O, was 4 O) 3.60 -19.0 18.8 18.7 19.3 0.73", "Zn 57 (4 O) 3.62 9.4 9.5 9.8 9.6 0.35", "O 159 (In3Ga, was In2Ga) 3.62 5.52 3.73 3.47 3.95 0.51", "Ga 28 (5 O) 3.63 -18.2 -12.5 -12.6 -12.9 0.69", "Zn 63 (4 O) 3.64 -21.5 -18.5 -18.7 -19.3 0.35", "Zn 48 (5 O, was 4 O) 3.77 34.7 -23.3 -23.6 -24.1 0.61", "In 8 (6 O) 3.79 246 167 167 176 0.07", "O 141 (In2Ga) 3.90 5.68 5.77 5.39 6.01 0.22", "Zn 58 (4 O) 3.95 35.7 37.9 38.7 38.0 0.15"]}, "run_times": ["r²SCAN ground state, with core levels and field gradients, in VASP, 2 runs (167 to 168 atoms): 707 to 926 s each on 16 vCPUs (AMD EPYC, Intel Xeon).", "LAK ground state, with core levels and field gradients, in VASP (167 atoms): 887 s on 16 vCPUs (AMD EPYC).", "HSE06 ground state, with core levels and field gradients, in VASP (167 atoms): 2,728 s on 16 vCPUs (Intel Xeon)."]}